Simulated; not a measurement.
{"material": "amorphous Ti₀.₈B₀.₂O₁.₉ on GaN", "family": "amorphous insulators on GaN and silicon carbide", "design": {"channel": "GaN", "host": "Ti", "guest": "B", "share": 0.2, "nitrogen": 0}, "what": "one periodic stack of amorphous Ti₀.₈B₀.₂O₁.₉ and GaN(0001), with two interfaces", "formula": "Ga120Ti32B8H18N120O85", "method": "Quenched from the melt with the learned potential PET-MAD, and partly relaxed in r²SCAN with the channel's inner planes held. The barriers use this stack's line-up, HSE06 edges for the channel, and dielectric-dependent PBE0 edges for the vibrating glass. The channel is two mirrored halves, whose backs are capped with hydrogen and face each other across a gap.", "check_against_measurements": {"summary": "Barriers for holes were compared with 18 photoemission values from three groups, mostly of simple oxides on GaN. A change of insulator within one group's values was 0.63 eV off, against 1.03 eV for predicting no change, but among the metal oxides alone it was hardly better than predicting no change. Barriers for electrons failed the same check (1.6 eV off, no better than no change), and oxynitrides, the interface's own dipole and the other properties are unchecked.", "properties": {"barrier for holes": {"bar": "missed, with an error in a change of 0.63 eV, where 0.5 was allowed and predicting no change gives 1.03", "least_change_taken_as_resolved": "0.65 eV"}}, "failed": {"barrier for electrons": "an error in a change of 1.63 eV, against a bar of 0.50 and 1.60 for predicting no change"}}, "known_limit": "Against 12 measured cases on GaN and SiC, ten of this method's conduction edges were within about 0.8 eV, as often high as low. MgO's was about 3 eV too low, and that of an oxide of Al and Ti 1.5 eV too high. So a change in the barrier for electrons between insulators was no better than predicting none.", "caveats": ["By our own rule, a cell is partly crystallised if its cations' strongest Bragg peak is over half a perfect crystal's. Glassy ones have 0.15 to 0.4 of it, and some lie between.", "The hybrid's gaps of these glasses can miss those of real films by about 2 eV either way. Silica's is 9.9 eV against a measured 8.9 (Afanas'ev and Stesmans, 2000), and MgO's barriers on GaN are 2.3 eV for holes and 0.1 for electrons, against a measured 1.2 and 2.8 (Supardan and colleagues, 2019)."], "against_photoemission": "This very pair wasn't compared. In the check's TiO₂ on GaN, the insulator's conduction edge over the channel's valence edge is 0.53 eV above one group's measured value, and the barrier for holes is 0.34 eV above one group's measured value. This design may miss by another amount.", "quench_ps": 14.4, "partly_crystallised": false, "strongest_bragg_peak_of_the_cations": 0.185, "barriers_ev": {"electrons": 0.578, "holes": 1.494}, "r2scan_gap_at_one_k_point_ev": 2.39, "largest_force_left_ev_angstrom": 0.062, "structure_from_learned_potential": {"lattice_angstrom": [[9.567, 5.524, 0.0], [-9.567, 5.524, 0.0], [0.0, 0.0, 45.81]], "sites_fractional": [["Ga", 0.9996, 0.5042, 0.6132], ["Ga", 0.1657, 0.8337, 0.6117], ["Ga", 0.0004, 0.004, 0.6115], ["Ga", 0.1701, 0.3359, 0.6114], ["Ga", 0.3318, 0.6664, 0.6124], ["Ga", 0.3294, 0.165, 0.6119], ["Ga", 0.4992, 0.5053, 0.6115], ["Ga", 0.6683, 0.837, 0.6113], ["Ga", 0.4975, 0.0021, 0.6112], ["Ga", 0.6664, 0.3358, 0.612], ["Ga", 0.8283, 0.6674, 0.6123], ["Ga", 0.8313, 0.167, 0.612], ["N", 0.1655, 0.6668, 0.5981], ["N", 0.3302, 0.0004, 0.5971], ["N", 0.1659, 0.1679, 0.5972], ["N", 0.3325, 0.5027, 0.5971], ["N", 0.4991, 0.8345, 0.599], ["N", 0.4975, 0.3346, 0.5995], ["N", 0.6653, 0.6699, 0.5969], ["N", 0.8338, 0.0026, 0.5974], ["N", 0.6661, 0.1688, 0.5982], ["N", 0.8336, 0.5033, 0.5982], ["N", 0.998, 0.8346, 0.5993], ["N", 0.0002, 0.3361, 0.5998], ["Ga", 0.1665, 0.6664, 0.5558], ["Ga", 0.3326, 1.0, 0.5553], ["Ga", 0.1667, 0.1668, 0.5553], ["Ga", 0.3334, 0.5006, 0.5554], ["Ga", 0.4997, 0.833, 0.556], ["Ga", 0.4995, 0.3334, 0.5562], ["Ga", 0.6667, 0.6671, 0.5553], ["Ga", 0.8335, 0.0003, 0.5554], ["Ga", 0.6668, 0.167, 0.5557], ["Ga", 0.8338, 0.5007, 0.5559], ["Ga", 0.9997, 0.8334, 0.5562], ["Ga", 0.0002, 0.334, 0.5564], ["N", 0.0, 0.5, 0.5418], ["N", 0.1667, 0.8333, 0.5418], ["N", 0.0, 0.0, 0.5418], ["N", 0.1667, 0.3333, 0.5418], ["N", 0.3333, 0.6667, 0.5418], ["N", 0.3333, 0.1667, 0.5418], ["N", 0.5, 0.5, 0.5418], ["N", 0.6667, 0.8333, 0.5418], ["N", 0.5, 0.0, 0.5418], ["N", 0.6667, 0.3333, 0.5418], ["N", 0.8333, 0.6667, 0.5418], ["N", 0.8333, 0.1667, 0.5418], ["Ga", 0.0, 0.5, 0.4991], ["Ga", 0.1667, 0.8333, 0.4991], ["Ga", 0.0, 0.0, 0.4991], ["Ga", 0.1667, 0.3333, 0.4991], ["Ga", 0.3333, 0.6667, 0.4991], ["Ga", 0.3333, 0.1667, 0.4991], ["Ga", 0.5, 0.5, 0.4991], ["Ga", 0.6667, 0.8333, 0.4991], ["Ga", 0.5, 0.0, 0.4991], ["Ga", 0.6667, 0.3333, 0.4991], ["Ga", 0.8333, 0.6667, 0.4991], ["Ga", 0.8333, 0.1667, 0.4991], ["N", 0.1667, 0.6667, 0.4851], ["N", 0.3333, 1.0, 0.4851], ["N", 0.1667, 0.1667, 0.4851], ["N", 0.3333, 0.5, 0.4851], ["N", 0.5, 0.8333, 0.4851], ["N", 0.5, 0.3333, 0.4851], ["N", 0.6667, 0.6667, 0.4851], ["N", 0.8333, 1.0, 0.4851], ["N", 0.6667, 0.1667, 0.4851], ["N", 0.8333, 0.5, 0.4851], ["N", 0.0, 0.8333, 0.4851], ["N", 1.0, 0.3333, 0.4851], ["Ga", 0.1667, 0.6667, 0.4424], ["Ga", 0.3333, 1.0, 0.4424], ["Ga", 0.1667, 0.1667, 0.4424], ["Ga", 0.3333, 0.5, 0.4424], ["Ga", 0.5, 0.8333, 0.4424], ["Ga", 0.5, 0.3333, 0.4424], ["Ga", 0.6667, 0.6667, 0.4424], ["Ga", 0.8333, 1.0, 0.4424], ["Ga", 0.6667, 0.1667, 0.4424], ["Ga", 0.8333, 0.5, 0.4424], ["Ga", 0.0, 0.8333, 0.4424], ["Ga", 1.0, 0.3333, 0.4424], ["N", 0.0, 0.5, 0.4284], ["N", 0.1667, 0.8333, 0.4284], ["N", 0.0, 0.0, 0.4284], ["N", 0.1667, 0.3333, 0.4284], ["N", 0.3333, 0.6667, 0.4284], ["N", 0.3333, 0.1667, 0.4284], ["N", 0.5, 0.5, 0.4284], ["N", 0.6667, 0.8333, 0.4284], ["N", 0.5, 0.0, 0.4284], ["N", 0.6667, 0.3333, 0.4284], ["N", 0.8333, 0.6667, 0.4284], ["N", 0.8333, 0.1667, 0.4284], ["Ga", 0.0, 0.5, 0.3857], ["Ga", 0.1667, 0.8333, 0.3857], ["Ga", 0.0, 0.0, 0.3857], ["Ga", 0.1667, 0.3333, 0.3857], ["Ga", 0.3333, 0.6667, 0.3857], ["Ga", 0.3333, 0.1667, 0.3857], ["Ga", 0.5, 0.5, 0.3857], ["Ga", 0.6667, 0.8333, 0.3857], ["Ga", 0.5, 0.0, 0.3857], ["Ga", 0.6667, 0.3333, 0.3857], ["Ga", 0.8333, 0.6667, 0.3857], ["Ga", 0.8333, 0.1667, 0.3857], ["N", 0.1667, 0.6667, 0.3717], ["N", 0.3333, 1.0, 0.3717], ["N", 0.1667, 0.1667, 0.3717], ["N", 0.3333, 0.5, 0.3717], ["N", 0.5, 0.8333, 0.3717], ["N", 0.5, 0.3333, 0.3717], ["N", 0.6667, 0.6667, 0.3717], ["N", 0.8333, 1.0, 0.3717], ["N", 0.6667, 0.1667, 0.3717], ["N", 0.8333, 0.5, 0.3717], ["N", 0.0, 0.8333, 0.3717], ["N", 1.0, 0.3333, 0.3717], ["H", 0.3333, 1.0, 0.3495], ["H", 0.1667, 0.1667, 0.3495], ["H", 0.3333, 0.5, 0.3495], ["H", 0.5, 0.8333, 0.3495], ["H", 0.6667, 0.6667, 0.3495], ["H", 0.6667, 0.1667, 0.3495], ["H", 0.8333, 0.5, 0.3495], ["H", 0.0, 0.8333, 0.3495], ["H", 1.0, 0.3333, 0.3495], ["Ga", 0.9978, 0.4983, 0.0022], ["Ga", 0.1627, 0.8326, 0.0008], ["Ga", 0.0043, 0.0008, 1.0], ["Ga", 0.1629, 0.3331, 0.0005], ["Ga", 0.3311, 0.6677, 0.9984], ["Ga", 0.3307, 0.177, 0.0014], ["Ga", 0.5019, 0.5047, 0.0009], ["Ga", 0.6621, 0.832, 0.0026], ["Ga", 0.4932, 0.0008, 0.9969], ["Ga", 0.6653, 0.3341, 0.9997], ["Ga", 0.8312, 0.6678, 0.0019], ["Ga", 0.8305, 0.167, 0.0004], ["N", 0.1662, 0.6657, 0.0146], ["N", 0.3295, 0.0049, 0.0125], ["N", 0.1632, 0.1699, 0.0155], ["N", 0.3326, 0.5013, 0.013], ["N", 0.4947, 0.837, 0.0134], ["N", 0.5016, 0.3381, 0.0148], ["N", 0.6663, 0.6674, 0.0159], ["N", 0.834, 0.0002, 0.0128], ["N", 0.6601, 0.164, 0.0129], ["N", 0.8303, 0.4985, 0.0146], ["N", 0.998, 0.8337, 0.0152], ["N", 0.9967, 0.3328, 0.0155], ["Ga", 0.1671, 0.6664, 0.0568], ["Ga", 0.3334, 0.0007, 0.0559], ["Ga", 0.1661, 0.1671, 0.0573], ["Ga", 0.3332, 0.5004, 0.0561], ["Ga", 0.4983, 0.834, 0.0562], ["Ga", 0.5007, 0.3343, 0.0569], ["Ga", 0.6667, 0.6663, 0.0576], ["Ga", 0.8343, 0.0005, 0.0563], ["Ga", 0.6652, 0.1659, 0.0559], ["Ga", 0.8327, 0.4994, 0.0569], ["Ga", 0.0, 0.8336, 0.0571], ["Ga", 0.9998, 0.3332, 0.0572], ["N", 0.0, 0.5, 0.0707], ["N", 0.1667, 0.8333, 0.0707], ["N", 0.0, 0.0, 0.0707], ["N", 0.1667, 0.3333, 0.0707], ["N", 0.3333, 0.6667, 0.0707], ["N", 0.3333, 0.1667, 0.0707], ["N", 0.5, 0.5, 0.0707], ["N", 0.6667, 0.8333, 0.0707], ["N", 0.5, 0.0, 0.0707], ["N", 0.6667, 0.3333, 0.0707], ["N", 0.8333, 0.6667, 0.0707], ["N", 0.8333, 0.1667, 0.0707], ["Ga", 0.0, 0.5, 0.1134], ["Ga", 0.1667, 0.8333, 0.1134], ["Ga", 0.0, 0.0, 0.1134], ["Ga", 0.1667, 0.3333, 0.1134], ["Ga", 0.3333, 0.6667, 0.1134], ["Ga", 0.3333, 0.1667, 0.1134], ["Ga", 0.5, 0.5, 0.1134], ["Ga", 0.6667, 0.8333, 0.1134], ["Ga", 0.5, 0.0, 0.1134], ["Ga", 0.6667, 0.3333, 0.1134], ["Ga", 0.8333, 0.6667, 0.1134], ["Ga", 0.8333, 0.1667, 0.1134], ["N", 0.1667, 0.6667, 0.1274], ["N", 0.3333, 1.0, 0.1274], ["N", 0.1667, 0.1667, 0.1274], ["N", 0.3333, 0.5, 0.1274], ["N", 0.5, 0.8333, 0.1274], ["N", 0.5, 0.3333, 0.1274], ["N", 0.6667, 0.6667, 0.1274], ["N", 0.8333, 1.0, 0.1274], ["N", 0.6667, 0.1667, 0.1274], ["N", 0.8333, 0.5, 0.1274], ["N", 0.0, 0.8333, 0.1274], ["N", 1.0, 0.3333, 0.1274], ["Ga", 0.1667, 0.6667, 0.1701], ["Ga", 0.3333, 1.0, 0.1701], ["Ga", 0.1667, 0.1667, 0.1701], ["Ga", 0.3333, 0.5, 0.1701], ["Ga", 0.5, 0.8333, 0.1701], ["Ga", 0.5, 0.3333, 0.1701], ["Ga", 0.6667, 0.6667, 0.1701], ["Ga", 0.8333, 1.0, 0.1701], ["Ga", 0.6667, 0.1667, 0.1701], ["Ga", 0.8333, 0.5, 0.1701], ["Ga", 0.0, 0.8333, 0.1701], ["Ga", 1.0, 0.3333, 0.1701], ["N", 0.0, 0.5, 0.1841], ["N", 0.1667, 0.8333, 0.1841], ["N", 0.0, 0.0, 0.1841], ["N", 0.1667, 0.3333, 0.1841], ["N", 0.3333, 0.6667, 0.1841], ["N", 0.3333, 0.1667, 0.1841], ["N", 0.5, 0.5, 0.1841], ["N", 0.6667, 0.8333, 0.1841], ["N", 0.5, 0.0, 0.1841], ["N", 0.6667, 0.3333, 0.1841], ["N", 0.8333, 0.6667, 0.1841], ["N", 0.8333, 0.1667, 0.1841], ["Ga", 0.0, 0.5, 0.2268], ["Ga", 0.1667, 0.8333, 0.2268], ["Ga", 0.0, 0.0, 0.2268], ["Ga", 0.1667, 0.3333, 0.2268], ["Ga", 0.3333, 0.6667, 0.2268], ["Ga", 0.3333, 0.1667, 0.2268], ["Ga", 0.5, 0.5, 0.2268], ["Ga", 0.6667, 0.8333, 0.2268], ["Ga", 0.5, 0.0, 0.2268], ["Ga", 0.6667, 0.3333, 0.2268], ["Ga", 0.8333, 0.6667, 0.2268], ["Ga", 0.8333, 0.1667, 0.2268], ["N", 0.1667, 0.6667, 0.2408], ["N", 0.3333, 1.0, 0.2408], ["N", 0.1667, 0.1667, 0.2408], ["N", 0.3333, 0.5, 0.2408], ["N", 0.5, 0.8333, 0.2408], ["N", 0.5, 0.3333, 0.2408], ["N", 0.6667, 0.6667, 0.2408], ["N", 0.8333, 1.0, 0.2408], ["N", 0.6667, 0.1667, 0.2408], ["N", 0.8333, 0.5, 0.2408], ["N", 0.0, 0.8333, 0.2408], ["N", 1.0, 0.3333, 0.2408], ["H", 0.3333, 1.0, 0.263], ["H", 0.1667, 0.1667, 0.263], ["H", 0.3333, 0.5, 0.263], ["H", 0.5, 0.8333, 0.263], ["H", 0.6667, 0.6667, 0.263], ["H", 0.6667, 0.1667, 0.263], ["H", 0.8333, 0.5, 0.263], ["H", 0.0, 0.8333, 0.263], ["H", 1.0, 0.3333, 0.263], ["O", 0.464, 0.1405, 0.7003], ["Ti", 0.6763, 0.701, 0.6725], ["O", 0.3227, 0.6572, 0.9584], ["O", 0.2886, 0.3439, 0.7012], ["O", 0.6364, 0.3367, 0.9596], ["O", 0.5702, 0.0646, 0.7367], ["B", 0.9296, 0.619, 0.7208], ["O", 0.9575, 0.8962, 0.8794], ["O", 0.4006, 0.3912, 0.8051], ["O", 0.0739, 0.0133, 0.9628], ["B", 0.4, 0.2782, 0.8176], ["Ti", 0.9239, 0.3473, 0.7824], ["O", 0.1398, 0.7865, 0.9621], ["O", 0.5142, 0.6346, 0.6988], ["O", 0.0841, 0.9155, 0.7695], ["Ti", 0.9632, 0.6406, 0.7857], ["Ti", 0.1948, 0.0448, 0.7417], ["O", 0.1505, 0.6739, 0.8597], ["B", 0.6879, 0.8513, 0.9153], ["O", 0.3519, 0.934, 0.8021], ["Ti", 0.9025, 0.8758, 0.785], ["O", 0.9633, 0.2678, 0.747], ["O", 0.9288, 0.2314, 0.9043], ["O", 0.3069, 0.6434, 0.6526], ["O", 0.7652, 0.4124, 0.8673], ["O", 0.0083, 0.0397, 0.6517], ["O", 0.2165, 0.338, 0.6502], ["O", 0.1761, 0.1913, 0.7522], ["O", 0.648, 0.1457, 0.8428], ["O", 0.6899, 0.3557, 0.6516], ["Ti", 0.6031, 0.9841, 0.8676], ["O", 0.4037, 0.1722, 0.9216], ["O", 0.2934, 0.1291, 0.6518], ["O", 0.1151, 0.7534, 0.8071], ["O", 0.22, 0.5502, 0.7011], ["O", 0.403, 0.5794, 0.905], ["O", 0.4591, 0.8542, 0.8475], ["Ti", 0.1457, 0.3066, 0.7307], ["O", 0.9972, 0.6653, 0.9071], ["Ti", 0.4414, 0.9353, 0.7691], ["Ti", 0.2017, 0.105, 0.9357], ["O", 0.9397, 0.2255, 0.8071], ["O", 0.844, 0.7066, 0.7976], ["O", 0.6289, 0.787, 0.9644], ["B", 0.7981, 0.9152, 0.7232], ["O", 0.7709, 0.0212, 0.7147], ["Ti", 0.5976, 0.2468, 0.8631], ["O", 0.5717, 0.7117, 0.7981], ["O", 0.8059, 0.2972, 0.7025], ["O", 0.306, 0.149, 0.8067], ["Ti", 0.8637, 0.0382, 0.6742], ["Ti", 0.9264, 0.0886, 0.83], ["O", 0.8275, 0.8961, 0.7504], ["Ti", 0.8292, 0.4364, 0.676], ["Ti", 0.5544, 0.5797, 0.8864], ["Ti", 0.7768, 0.1873, 0.7319], ["O", 0.4861, 0.2866, 0.8403], ["O", 0.1294, 0.4801, 0.9118], ["Ti", 0.193, 0.6012, 0.7396], ["O", 0.8418, 0.6651, 0.9618], ["B", 0.4722, 0.0963, 0.7266], ["O", 0.2886, 0.6196, 0.8141], ["O", 0.0235, 0.995, 0.8162], ["Ti", 0.1802, 0.1872, 0.6746], ["Ti", 0.9442, 0.0509, 0.8931], ["O", 0.0585, 0.1925, 0.8586], ["Ti", 0.5065, 0.3467, 0.94], ["Ti", 0.9841, 0.3289, 0.943], ["Ti", 0.13, 0.8087, 0.8845], ["Ti", 0.9837, 0.6542, 0.9464], ["Ti", 0.3421, 0.0008, 0.6735], ["O", 0.027, 0.1754, 0.6968], ["O", 0.836, 0.1954, 0.9611], ["O", 0.1987, 0.9528, 0.9138], ["O", 0.1207, 0.1636, 0.9099], ["O", 0.46, 0.9928, 0.9565], ["O", 0.5046, 0.5533, 0.6502], ["O", 0.996, 0.5225, 0.6542], ["O", 0.7885, 0.6607, 0.6513], ["O", 0.797, 0.021, 0.8614], ["O", 0.825, 0.1435, 0.652], ["B", 0.6423, 0.8537, 0.7965], ["O", 0.3352, 0.2516, 0.9636], ["O", 0.9099, 0.6522, 0.7477], ["O", 0.3095, 0.8417, 0.6961], ["O", 0.0046, 0.4096, 0.8557], ["O", 0.4718, 0.0124, 0.6501], ["O", 0.1791, 0.8243, 0.6517], ["O", 0.7277, 0.6991, 0.8681], ["O", 0.8099, 0.8469, 0.6991], ["O", 0.5405, 0.5356, 0.9594], ["O", 0.5876, 0.9268, 0.7841], ["O", 0.7793, 0.9268, 0.8061], ["Ti", 0.2794, 0.7629, 0.8302], ["O", 0.4567, 0.5523, 0.8519], ["Ti", 0.1903, 0.9669, 0.8142], ["O", 0.3025, 0.8073, 0.905], ["Ti", 0.4228, 0.5623, 0.815], ["O", 0.3275, 0.7679, 0.7533], ["O", 0.9778, 0.488, 0.9606], ["O", 0.5378, 0.0855, 0.8911], ["O", 0.8913, 0.4799, 0.8108], ["O", 0.3703, 0.0597, 0.7486], ["Ti", 0.3604, 0.5237, 0.6792], ["B", 0.6096, 0.6735, 0.95], ["B", 0.8673, 0.7635, 0.8682], ["O", 0.5942, 0.8701, 0.9003], ["O", 0.8193, 0.9557, 0.9212], ["O", 0.9428, 0.7054, 0.8566], ["O", 0.2197, 0.9344, 0.8509], ["O", 0.7585, 0.2748, 0.7664], ["O", 0.5558, 0.4323, 0.9026], ["O", 0.0582, 0.6337, 0.7124], ["Ti", 0.1892, 0.689, 0.6767], ["O", 0.0438, 0.5315, 0.7668], ["O", 0.8203, 0.5608, 0.7013], ["Ti", 0.3962, 0.9947, 0.9213], ["O", 0.6565, 0.7093, 0.921], ["Ti", 0.9297, 0.5255, 0.8506], ["Ti", 0.2985, 0.6426, 0.9206], ["Ti", 0.0735, 0.3466, 0.8817], ["O", 0.6986, 0.8557, 0.6517], ["O", 0.123, 0.3274, 0.9613], ["O", 0.1769, 0.0337, 0.7032], ["O", 0.2338, 0.4676, 0.7517]]}, "structure_after_r2scan": {"lattice_angstrom": [[9.567, 5.524, 0.0], [-9.567, 5.524, 0.0], [0.0, 0.0, 45.81]], "sites_fractional": [["Ga", 0.0019, 0.5026, 0.6133], ["Ga", 0.1681, 0.8321, 0.6121], ["Ga", 0.0025, 0.0024, 0.6113], ["Ga", 0.1722, 0.3343, 0.6116], ["Ga", 0.3339, 0.665, 0.6125], ["Ga", 0.3319, 0.1633, 0.6119], ["Ga", 0.5012, 0.504, 0.6111], ["Ga", 0.6704, 0.8359, 0.6115], ["Ga", 0.4997, 0.0009, 0.6111], ["Ga", 0.6694, 0.3346, 0.6125], ["Ga", 0.8303, 0.6656, 0.6123], ["Ga", 0.8335, 0.1653, 0.6124], ["N", 0.1677, 0.6656, 0.5983], ["N", 0.3321, 0.9988, 0.5972], ["N", 0.1684, 0.1667, 0.5973], ["N", 0.3342, 0.5013, 0.5972], ["N", 0.5012, 0.8332, 0.5991], ["N", 0.5005, 0.3335, 0.5997], ["N", 0.6677, 0.6693, 0.597], ["N", 0.8359, 0.0016, 0.5975], ["N", 0.6686, 0.1675, 0.5984], ["N", 0.8359, 0.5018, 0.5984], ["N", 0.0004, 0.8331, 0.5994], ["N", 0.0021, 0.3344, 0.6], ["Ga", 0.1667, 0.6663, 0.5559], ["Ga", 0.3328, 0.9997, 0.5554], ["Ga", 0.167, 0.1668, 0.5554], ["Ga", 0.3334, 0.5004, 0.5554], ["Ga", 0.5, 0.8329, 0.5561], ["Ga", 0.5, 0.3333, 0.5563], ["Ga", 0.667, 0.6672, 0.5553], ["Ga", 0.8337, 0.0002, 0.5554], ["Ga", 0.6671, 0.1669, 0.5559], ["Ga", 0.8341, 0.5006, 0.556], ["Ga", 1.0, 0.8332, 0.5562], ["Ga", 0.0004, 0.3338, 0.5565], ["N", 0.0, 0.5, 0.5418], ["N", 0.1667, 0.8333, 0.5418], ["N", 0.0, 0.0, 0.5418], ["N", 0.1667, 0.3333, 0.5418], ["N", 0.3333, 0.6667, 0.5418], ["N", 0.3333, 0.1667, 0.5418], ["N", 0.5, 0.5, 0.5418], ["N", 0.6667, 0.8333, 0.5418], ["N", 0.5, 0.0, 0.5418], ["N", 0.6667, 0.3333, 0.5418], ["N", 0.8333, 0.6667, 0.5418], ["N", 0.8333, 0.1667, 0.5418], ["Ga", 0.0, 0.5, 0.4991], ["Ga", 0.1667, 0.8333, 0.4991], ["Ga", 0.0, 0.0, 0.4991], ["Ga", 0.1667, 0.3333, 0.4991], ["Ga", 0.3333, 0.6667, 0.4991], ["Ga", 0.3333, 0.1667, 0.4991], ["Ga", 0.5, 0.5, 0.4991], ["Ga", 0.6667, 0.8333, 0.4991], ["Ga", 0.5, 0.0, 0.4991], ["Ga", 0.6667, 0.3333, 0.4991], ["Ga", 0.8333, 0.6667, 0.4991], ["Ga", 0.8333, 0.1667, 0.4991], ["N", 0.1667, 0.6667, 0.4851], ["N", 0.3333, 1.0, 0.4851], ["N", 0.1667, 0.1667, 0.4851], ["N", 0.3333, 0.5, 0.4851], ["N", 0.5, 0.8333, 0.4851], ["N", 0.5, 0.3333, 0.4851], ["N", 0.6667, 0.6667, 0.4851], ["N", 0.8333, 1.0, 0.4851], ["N", 0.6667, 0.1667, 0.4851], ["N", 0.8333, 0.5, 0.4851], ["N", 0.0, 0.8333, 0.4851], ["N", 1.0, 0.3333, 0.4851], ["Ga", 0.1667, 0.6667, 0.4424], ["Ga", 0.3333, 1.0, 0.4424], ["Ga", 0.1667, 0.1667, 0.4424], ["Ga", 0.3333, 0.5, 0.4424], ["Ga", 0.5, 0.8333, 0.4424], ["Ga", 0.5, 0.3333, 0.4424], ["Ga", 0.6667, 0.6667, 0.4424], ["Ga", 0.8333, 1.0, 0.4424], ["Ga", 0.6667, 0.1667, 0.4424], ["Ga", 0.8333, 0.5, 0.4424], ["Ga", 0.0, 0.8333, 0.4424], ["Ga", 1.0, 0.3333, 0.4424], ["N", 0.0, 0.5, 0.4284], ["N", 0.1667, 0.8333, 0.4284], ["N", 0.0, 0.0, 0.4284], ["N", 0.1667, 0.3333, 0.4284], ["N", 0.3333, 0.6667, 0.4284], ["N", 0.3333, 0.1667, 0.4284], ["N", 0.5, 0.5, 0.4284], ["N", 0.6667, 0.8333, 0.4284], ["N", 0.5, 0.0, 0.4284], ["N", 0.6667, 0.3333, 0.4284], ["N", 0.8333, 0.6667, 0.4284], ["N", 0.8333, 0.1667, 0.4284], ["Ga", 0.0, 0.5, 0.3857], ["Ga", 0.1667, 0.8333, 0.3857], ["Ga", 0.0, 0.0, 0.3857], ["Ga", 0.1667, 0.3333, 0.3857], ["Ga", 0.3333, 0.6667, 0.3857], ["Ga", 0.3333, 0.1667, 0.3857], ["Ga", 0.5, 0.5, 0.3857], ["Ga", 0.6667, 0.8333, 0.3857], ["Ga", 0.5, 0.0, 0.3857], ["Ga", 0.6667, 0.3333, 0.3857], ["Ga", 0.8333, 0.6667, 0.3857], ["Ga", 0.8333, 0.1667, 0.3857], ["N", 0.1667, 0.6667, 0.3717], ["N", 0.3333, 1.0, 0.3717], ["N", 0.1667, 0.1667, 0.3717], ["N", 0.3333, 0.5, 0.3717], ["N", 0.5, 0.8333, 0.3717], ["N", 0.5, 0.3333, 0.3717], ["N", 0.6667, 0.6667, 0.3717], ["N", 0.8333, 1.0, 0.3717], ["N", 0.6667, 0.1667, 0.3717], ["N", 0.8333, 0.5, 0.3717], ["N", 0.0, 0.8333, 0.3717], ["N", 1.0, 0.3333, 0.3717], ["H", 0.3333, 1.0, 0.3495], ["H", 0.1667, 0.1667, 0.3495], ["H", 0.3333, 0.5, 0.3495], ["H", 0.5, 0.8333, 0.3495], ["H", 0.6667, 0.6667, 0.3495], ["H", 0.6667, 0.1667, 0.3495], ["H", 0.8333, 0.5, 0.3495], ["H", 0.0, 0.8333, 0.3495], ["H", 1.0, 0.3333, 0.3495], ["Ga", 0.999, 0.497, 0.002], ["Ga", 0.163, 0.8307, 0.0008], ["Ga", 0.0072, 0.0001, 0.9997], ["Ga", 0.1633, 0.332, 0.0007], ["Ga", 0.3319, 0.6661, 0.9981], ["Ga", 0.3321, 0.1757, 0.0014], ["Ga", 0.5026, 0.5035, 0.001], ["Ga", 0.6635, 0.8309, 0.0023], ["Ga", 0.4943, 0.9995, 0.997], ["Ga", 0.6667, 0.3337, 0.0001], ["Ga", 0.8326, 0.6668, 0.0017], ["Ga", 0.8311, 0.1659, 0.0001], ["N", 0.1675, 0.6643, 0.0145], ["N", 0.3305, 0.0035, 0.0124], ["N", 0.1651, 0.1693, 0.0154], ["N", 0.3334, 0.5003, 0.013], ["N", 0.4959, 0.8355, 0.0132], ["N", 0.5027, 0.3375, 0.0148], ["N", 0.6674, 0.6664, 0.0158], ["N", 0.8358, 0.9993, 0.0124], ["N", 0.6613, 0.1632, 0.0129], ["N", 0.8322, 0.4981, 0.0146], ["N", 0.999, 0.8327, 0.0152], ["N", 0.9971, 0.3314, 0.0154], ["Ga", 0.1672, 0.6662, 0.0567], ["Ga", 0.3334, 0.0005, 0.0559], ["Ga", 0.1663, 0.1671, 0.0572], ["Ga", 0.3332, 0.5003, 0.0561], ["Ga", 0.4983, 0.8338, 0.0561], ["Ga", 0.5008, 0.3343, 0.057], ["Ga", 0.667, 0.6663, 0.0575], ["Ga", 0.8346, 0.0004, 0.0561], ["Ga", 0.6653, 0.1658, 0.056], ["Ga", 0.833, 0.4995, 0.0569], ["Ga", 1.0, 0.8334, 0.057], ["Ga", 0.9997, 0.3332, 0.0572], ["N", 0.0, 0.5, 0.0707], ["N", 0.1667, 0.8333, 0.0707], ["N", 0.0, 0.0, 0.0707], ["N", 0.1667, 0.3333, 0.0707], ["N", 0.3333, 0.6667, 0.0707], ["N", 0.3333, 0.1667, 0.0707], ["N", 0.5, 0.5, 0.0707], ["N", 0.6667, 0.8333, 0.0707], ["N", 0.5, 0.0, 0.0707], ["N", 0.6667, 0.3333, 0.0707], ["N", 0.8333, 0.6667, 0.0707], ["N", 0.8333, 0.1667, 0.0707], ["Ga", 0.0, 0.5, 0.1134], ["Ga", 0.1667, 0.8333, 0.1134], ["Ga", 0.0, 0.0, 0.1134], ["Ga", 0.1667, 0.3333, 0.1134], ["Ga", 0.3333, 0.6667, 0.1134], ["Ga", 0.3333, 0.1667, 0.1134], ["Ga", 0.5, 0.5, 0.1134], ["Ga", 0.6667, 0.8333, 0.1134], ["Ga", 0.5, 0.0, 0.1134], ["Ga", 0.6667, 0.3333, 0.1134], ["Ga", 0.8333, 0.6667, 0.1134], ["Ga", 0.8333, 0.1667, 0.1134], ["N", 0.1667, 0.6667, 0.1274], ["N", 0.3333, 1.0, 0.1274], ["N", 0.1667, 0.1667, 0.1274], ["N", 0.3333, 0.5, 0.1274], ["N", 0.5, 0.8333, 0.1274], ["N", 0.5, 0.3333, 0.1274], ["N", 0.6667, 0.6667, 0.1274], ["N", 0.8333, 1.0, 0.1274], ["N", 0.6667, 0.1667, 0.1274], ["N", 0.8333, 0.5, 0.1274], ["N", 0.0, 0.8333, 0.1274], ["N", 1.0, 0.3333, 0.1274], ["Ga", 0.1667, 0.6667, 0.1701], ["Ga", 0.3333, 1.0, 0.1701], ["Ga", 0.1667, 0.1667, 0.1701], ["Ga", 0.3333, 0.5, 0.1701], ["Ga", 0.5, 0.8333, 0.1701], ["Ga", 0.5, 0.3333, 0.1701], ["Ga", 0.6667, 0.6667, 0.1701], ["Ga", 0.8333, 1.0, 0.1701], ["Ga", 0.6667, 0.1667, 0.1701], ["Ga", 0.8333, 0.5, 0.1701], ["Ga", 0.0, 0.8333, 0.1701], ["Ga", 1.0, 0.3333, 0.1701], ["N", 0.0, 0.5, 0.1841], ["N", 0.1667, 0.8333, 0.1841], ["N", 0.0, 0.0, 0.1841], ["N", 0.1667, 0.3333, 0.1841], ["N", 0.3333, 0.6667, 0.1841], ["N", 0.3333, 0.1667, 0.1841], ["N", 0.5, 0.5, 0.1841], ["N", 0.6667, 0.8333, 0.1841], ["N", 0.5, 0.0, 0.1841], ["N", 0.6667, 0.3333, 0.1841], ["N", 0.8333, 0.6667, 0.1841], ["N", 0.8333, 0.1667, 0.1841], ["Ga", 0.0, 0.5, 0.2268], ["Ga", 0.1667, 0.8333, 0.2268], ["Ga", 0.0, 0.0, 0.2268], ["Ga", 0.1667, 0.3333, 0.2268], ["Ga", 0.3333, 0.6667, 0.2268], ["Ga", 0.3333, 0.1667, 0.2268], ["Ga", 0.5, 0.5, 0.2268], ["Ga", 0.6667, 0.8333, 0.2268], ["Ga", 0.5, 0.0, 0.2268], ["Ga", 0.6667, 0.3333, 0.2268], ["Ga", 0.8333, 0.6667, 0.2268], ["Ga", 0.8333, 0.1667, 0.2268], ["N", 0.1667, 0.6667, 0.2408], ["N", 0.3333, 1.0, 0.2408], ["N", 0.1667, 0.1667, 0.2408], ["N", 0.3333, 0.5, 0.2408], ["N", 0.5, 0.8333, 0.2408], ["N", 0.5, 0.3333, 0.2408], ["N", 0.6667, 0.6667, 0.2408], ["N", 0.8333, 1.0, 0.2408], ["N", 0.6667, 0.1667, 0.2408], ["N", 0.8333, 0.5, 0.2408], ["N", 0.0, 0.8333, 0.2408], ["N", 1.0, 0.3333, 0.2408], ["H", 0.3333, 1.0, 0.263], ["H", 0.1667, 0.1667, 0.263], ["H", 0.3333, 0.5, 0.263], ["H", 0.5, 0.8333, 0.263], ["H", 0.6667, 0.6667, 0.263], ["H", 0.6667, 0.1667, 0.263], ["H", 0.8333, 0.5, 0.263], ["H", 0.0, 0.8333, 0.263], ["H", 1.0, 0.3333, 0.263], ["O", 0.4702, 0.1304, 0.7008], ["Ti", 0.6788, 0.694, 0.6721], ["O", 0.324, 0.6502, 0.958], ["O", 0.2944, 0.3347, 0.7009], ["O", 0.6443, 0.3381, 0.9599], ["O", 0.5785, 0.0528, 0.7366], ["B", 0.9359, 0.6043, 0.7209], ["O", 0.9745, 0.8843, 0.8802], ["O", 0.4135, 0.3759, 0.8035], ["O", 0.084, 0.0099, 0.9631], ["B", 0.4163, 0.2638, 0.8155], ["Ti", 0.9349, 0.3322, 0.7829], ["O", 0.1372, 0.7793, 0.9624], ["O", 0.5192, 0.6256, 0.699], ["O", 0.092, 0.8975, 0.7689], ["Ti", 0.9734, 0.626, 0.7859], ["Ti", 0.202, 0.0282, 0.741], ["O", 0.1652, 0.668, 0.8603], ["B", 0.6993, 0.8487, 0.9166], ["O", 0.3657, 0.9171, 0.8024], ["Ti", 0.913, 0.8623, 0.7845], ["O", 0.9711, 0.2505, 0.7478], ["O", 0.9368, 0.2215, 0.904], ["O", 0.3129, 0.6398, 0.6527], ["O", 0.7807, 0.3993, 0.8679], ["O", 0.0125, 0.0326, 0.6518], ["O", 0.2182, 0.3324, 0.6504], ["O", 0.185, 0.1741, 0.7527], ["O", 0.6718, 0.1332, 0.8415], ["O", 0.6973, 0.3463, 0.652], ["Ti", 0.618, 0.9736, 0.8672], ["O", 0.4169, 0.1699, 0.9212], ["O", 0.3, 0.1259, 0.6519], ["O", 0.1272, 0.7392, 0.8072], ["O", 0.2297, 0.5464, 0.7005], ["O", 0.411, 0.5822, 0.9028], ["O", 0.4726, 0.8415, 0.8478], ["Ti", 0.151, 0.2867, 0.7308], ["O", 0.0094, 0.6618, 0.9073], ["Ti", 0.4524, 0.9204, 0.7689], ["Ti", 0.2122, 0.0976, 0.9359], ["O", 0.9564, 0.2149, 0.8078], ["O", 0.8567, 0.6951, 0.7981], ["O", 0.6309, 0.7835, 0.9641], ["B", 0.8054, 0.9022, 0.7231], ["O", 0.7789, 0.0092, 0.7151], ["Ti", 0.6173, 0.2342, 0.8604], ["O", 0.5832, 0.6985, 0.7977], ["O", 0.8176, 0.2881, 0.7037], ["O", 0.3223, 0.1336, 0.8051], ["Ti", 0.8669, 0.0294, 0.6738], ["Ti", 0.9407, 0.0748, 0.8299], ["O", 0.8345, 0.881, 0.7503], ["Ti", 0.8371, 0.4235, 0.6763], ["Ti", 0.5649, 0.5784, 0.886], ["Ti", 0.785, 0.1743, 0.7327], ["O", 0.5068, 0.2743, 0.8374], ["O", 0.1353, 0.4703, 0.912], ["Ti", 0.2012, 0.5872, 0.7394], ["O", 0.8427, 0.6605, 0.9617], ["B", 0.4787, 0.0823, 0.7266], ["O", 0.299, 0.6012, 0.8148], ["O", 0.0369, 0.9831, 0.8156], ["Ti", 0.1856, 0.1811, 0.674], ["Ti", 0.9569, 0.0394, 0.8931], ["O", 0.0691, 0.1798, 0.859], ["Ti", 0.5134, 0.3439, 0.9399], ["Ti", 0.9855, 0.3212, 0.9426], ["Ti", 0.1393, 0.8035, 0.8842], ["Ti", 0.9837, 0.6465, 0.9463], ["Ti", 0.3463, 0.9942, 0.6735], ["O", 0.0329, 0.1633, 0.6974], ["O", 0.8355, 0.1896, 0.9607], ["O", 0.2125, 0.9495, 0.9137], ["O", 0.131, 0.1572, 0.9103], ["O", 0.4637, 0.9898, 0.9564], ["O", 0.5087, 0.5482, 0.65], ["O", 0.0027, 0.5161, 0.6545], ["O", 0.7914, 0.6545, 0.6514], ["O", 0.8117, 0.0049, 0.8622], ["O", 0.833, 0.1407, 0.6525], ["B", 0.6547, 0.8402, 0.7959], ["O", 0.342, 0.2465, 0.9632], ["O", 0.9126, 0.6314, 0.7482], ["O", 0.3146, 0.8368, 0.6964], ["O", 0.0227, 0.4027, 0.8556], ["O", 0.4765, 0.0064, 0.6502], ["O", 0.184, 0.8201, 0.652], ["O", 0.7408, 0.695, 0.8687], ["O", 0.8154, 0.8342, 0.699], ["O", 0.5402, 0.5312, 0.9597], ["O", 0.6014, 0.9137, 0.7831], ["O", 0.7905, 0.9136, 0.8064], ["Ti", 0.2926, 0.7465, 0.8301], ["O", 0.4692, 0.5348, 0.8508], ["Ti", 0.2026, 0.9529, 0.8134], ["O", 0.3125, 0.8043, 0.905], ["Ti", 0.4359, 0.5461, 0.8141], ["O", 0.3382, 0.7515, 0.7537], ["O", 0.9809, 0.4821, 0.9605], ["O", 0.5504, 0.0805, 0.8888], ["O", 0.9025, 0.4665, 0.8112], ["O", 0.3757, 0.0407, 0.7484], ["Ti", 0.3654, 0.516, 0.6791], ["B", 0.6107, 0.6683, 0.9501], ["B", 0.88, 0.7537, 0.8682], ["O", 0.6086, 0.8745, 0.9021], ["O", 0.8339, 0.9471, 0.9219], ["O", 0.9519, 0.693, 0.8564], ["O", 0.2275, 0.9281, 0.8506], ["O", 0.7671, 0.2561, 0.7678], ["O", 0.5635, 0.4335, 0.9033], ["O", 0.0662, 0.6237, 0.7129], ["Ti", 0.1954, 0.6839, 0.6767], ["O", 0.0526, 0.5162, 0.7669], ["O", 0.8288, 0.5489, 0.701], ["Ti", 0.4102, 0.9936, 0.9203], ["O", 0.6609, 0.7043, 0.9215], ["Ti", 0.9443, 0.5152, 0.8506], ["Ti", 0.3018, 0.6371, 0.9199], ["Ti", 0.0852, 0.3352, 0.8821], ["O", 0.7039, 0.8528, 0.652], ["O", 0.122, 0.3188, 0.9615], ["O", 0.1843, 0.0238, 0.7025], ["O", 0.2391, 0.4513, 0.7507]]}, "definitions": "The barrier for holes is the channel's valence edge less the insulator's, and that for electrons is the insulator's conduction edge less the channel's. By our own rule, the glass's valence edge passes over one filled level for every 20 anions, which in oxides usually puts it 0.2 to 0.7 eV under the highest, and with nitrogen can put it further. Its conduction edge passes over up to as many empty levels that are spread over fewer than ten atoms.", "run_times": ["r²SCAN and HSE06 on the channel's crystal (4 atoms): 11 s on 16 vCPUs (Intel Xeon).", "melt, quench and vibrations of the glass with PET-MAD, 6 runs (116 atoms): 1,890 to 2,376 s each on 4 vCPUs (AMD EPYC).", "r²SCAN relaxation of the glass in the DFT code, 6 runs (116 atoms): 326 to 930 s each on 16 vCPUs (AMD EPYC, Intel Xeon).", "levels of the glass in the DFT code, once with HSE06 and twice with dielectric-dependent PBE0, 6 runs (116 atoms): 415 to 1,456 s each on 16 vCPUs (AMD EPYC, Intel Xeon).", "melt and quench of the insulator on the channel with PET-MAD, 10 runs (293 atoms): 709 to 2,145 s each on 16 vCPUs (AMD EPYC, Intel Xeon).", "r²SCAN relaxation of the stack in the DFT code, 10 runs (383 atoms): 518 to 871 s each on 16 vCPUs (AMD EPYC, Intel Xeon)."]}